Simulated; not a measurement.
{"formula": "BaGe4O9", "space_group": "P321", "property": "relaxed structure and formation energy", "method": {"name": "r²SCAN", "program": "dft", "known_error": "On oxides and halides in our tests, it missed measured formation enthalpies by 0.07 eV per atom and volumes by 1% on average. Its competing phases and elements may have used any of our builds. Put on one zero, their energies agreed within 0.13 meV per atom in nine of ten, but about one magnetic run in fifty ended in another state."}, "notes": ["A learned potential took the relaxation's first steps, and DFT finished it. No distortion of lower symmetry was looked for, except any that an order of spins or orbitals brings, so the crystal may be unstable against one.", "The hull is built from a list of measured and predicted phases of these elements, in the same method. Most of those were relaxed by a learned potential and then loosely by DFT, which in a few left the potential's cell as it was.", "A label such as Ge1 counts that element's sites, in the structure's order.", "The formation energy is relative to bcc Ba, diamond Ge and O₂ molecules.", "Our list of phases has no other structure of this formula, so none was compared.", "The gap in r²SCAN is typically 20 to 30% too narrow, by our tests."], "structure": {"cell": {"a": 11.649, "c": 4.755}, "sites": [["Ba", "3e", 0.332, 0, 0], ["Ge", "1a", 0, 0, 0], ["Ge", "2d", "1/3", "2/3", 0.1011], ["Ge", "3f", 0.821, 0, 0.5], ["Ge", "6g", 0.1498, 0.6625, 0.5916], ["O", "3f", 0.5179, 0, 0.5], ["O", "6g", 0.0636, 0.1519, 0.2352], ["O", "6g", 0.1115, 0.7868, 0.6916], ["O", "6g", 0.182, 0.5885, 0.8753], ["O", "6g", 0.2501, 0.5137, 0.3256]], "relaxed_in": "r²SCAN", "before_relaxation": {"source": "a calculated one from the Materials Project", "space_group": "P3", "cell": {"a": 11.824, "c": 4.81}, "sites": [["Ba", "3d", 0.0003, 0.3312, 0], ["Ge", "1a", 0, 0, 0.9949], ["Ge", "1b", "1/3", "2/3", 0.1038], ["Ge", "1c", "2/3", "1/3", 0.8932], ["Ge", "3d", 0.0011, 0.8203, 0.4977], ["Ge", "3d", 0.1495, 0.6621, 0.5927], ["Ge", "3d", 0.4875, 0.3382, 0.404], ["O", "3d", 0.0006, 0.5181, 0.4962], ["O", "3d", 0.0679, 0.154, 0.2252], ["O", "3d", 0.1128, 0.7876, 0.6921], ["O", "3d", 0.1519, 0.063, 0.7573], ["O", "3d", 0.1806, 0.5889, 0.8797], ["O", "3d", 0.2496, 0.5139, 0.3294], ["O", "3d", 0.3252, 0.2132, 0.3078], ["O", "3d", 0.5139, 0.2501, 0.668], ["O", "3d", 0.5883, 0.1809, 0.1183]]}}, "values": {"formation_energy_eV_per_atom": -2.097, "energy_above_hull_meV_per_atom": 0, "cohesive_energy_eV_per_atom": 5.18, "band_gap_eV": 4.04, "gap_is_direct": true, "least_direct_gap_eV": 4.04, "density_g_per_cm3": 5.1, "volume_Å3_per_atom": 13.3, "magnetic_order": "none", "dimensions_of_bonding": 3, "is_polar": false, "nearest_neighbours_Å": {"Ge–O": 1.74, "Ba–O": 2.73}, "neighbours": {"Ba": "10 O at 2.73 to 3.22 Å", "Ge1": "6 O at 1.90 Å [GeO₆ octahedron, angles 85 to 97°]", "Ge2": "6 O (3 at 1.87 and 3 at 1.88 Å) [GeO₆ octahedron]", "Ge3 and Ge4": "4 O at 1.74 to 1.79 Å [GeO₄ tetrahedron, angles 94 to 124°]", "O1": "2 Ge at 1.77 Å (125° apart) and 2 Ba at 3.22 Å", "O2, O3, O4 and O5": "2 Ge at 1.74 to 1.90 Å (120 to 126° apart) and 1 Ba at 2.73 to 3.03 Å"}, "shortest_distances_of_other_pairs_Å": {"Ge–Ge": 3.14, "Ba–Ge": 3.86}, "lowest_mixture_of_other_formulas": [{"formula": "GeO2", "space_group": "P4_2/mnm", "share_of_atoms": 0.643, "formation_energy_eV_per_atom": -1.818, "structure_is_from": "the Materials Project"}, {"formula": "BaGeO3", "space_group": "C2/c", "share_of_atoms": 0.357, "formation_energy_eV_per_atom": -2.502, "structure_is_from": "OQMD"}], "energy_above_that_mixture_meV_per_atom": -35}, "measured": ["Measured on BaGe4O9 (hexagonal): density 5.09 g/cm³.", "Measured on BaGe4O9 (P3): volume 13.17 Å³/atom (diffraction)."], "notes_on_the_results": {"notes": ["The crystal's relaxation began in space group P3 with 42 atoms in the primitive cell, and ended within 0.03 Å of the higher symmetry of space group P321.", "Through its 10 O, Ba shares edges with 5 Ge, and corners with 2 Ba and 10 Ge. Through their 6 O, Ge1 and Ge2 each share edges with 3 Ba, and corners with 6 Ge (Ge–O–Ge 120 to 126°). Through its 4 O, Ge3 shares corners with 4 Ba and 4 Ge (Ge–O–Ge 120 to 123°). Through its 4 O, Ge4 shares an edge with 1 Ba, and corners with 3 Ba and 4 Ge (Ge–O–Ge 121 to 126°).", "The relaxed crystal is itself among the listed phases, one from the Materials Project, and the Materials Project or the COD lists a sample in that entry's space group, which needn't be the relaxed crystal's.", "No moments survive from a start with parallel spins.", "The band gap is direct, at Γ."]}, "run_times": {"relaxation_and_ground_state": ["The learned potential PET-MAD, first guess at the structure, which DFT may not use (42 atoms): 19 s on 4 vCPUs (AMD EPYC).", "r²SCAN single point (42 atoms, 20 k-points, spin-polarised): 26 s on 16 vCPUs (Intel Xeon).", "r²SCAN relaxation, 2 runs (42 atoms): 22 s (20 k-points, 6 steps) and 27 s (81 k-points, 2 steps) on 16 vCPUs.", "r²SCAN single point with band energies, 2 runs (42 atoms, 20 k-points): 12 s (bands at 11 k-points) and 31 s (bands at 30 k-points) on 16 vCPUs.", "Together these used 33 vCPU-minutes."]}}